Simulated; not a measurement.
{"formula": "Ag2SnGeS4", "space_group": "Pmn2_1", "property": "point defect", "of": {"defect": "N on S's site", "site": ["S", "2a", 0, 0.663, 0.6123]}, "method": {"name": "r²SCAN supercell at one k-point, searched from several starting structures in PBEsol, corrected for its size, and set against HSE06's band edges", "program": "VASP 6.6.1, with our DFT code for the band edges and the permittivity, and pydefect 0.10.1 for the correction", "known_error": "Twenty-four acceptors' levels were 0.26 eV from measured ones on average, and mostly too deep; formation energies were 0.5 eV off for Schottky and Frenkel pairs, nearly all in halides, and a like calculation of neutral oxygen vacancies was 0.8 eV off."}, "notes": ["N₂ is taken as no richer than at 1000 K and 1 bar, and all else is at 0 K.", "The remaining notes are on the crystal's structure and ground state.", "r²SCAN puts Cu's and Ag's filled d levels too high, so such a compound's gap is typically 0.6 to 1.1 eV too narrow, and can close."], "caution": "Some of these results are doubtful; see the notes after them.", "structure": {"cell": {"a": 9.177, "b": 6.549, "c": 6.229}, "sites": [["Ag", "4b", 0.2464, 0.2007, 0], ["Sn", "2a", 0, 0.7357, 0.0324], ["Ge", "2a", 0, 0.3385, 0.4964], ["S", "2a", 0, 0.347, 0.1324], ["S", "2a", 0, 0.663, 0.6123], ["S", "4b", 0.2037, 0.1863, 0.5945]], "relaxed_in": "r²SCAN", "starting_structure": "a calculated one from the Alexandria database"}, "values": {"host_band_gap_eV": 2.19, "stable_charges": [0, -1], "transition_levels": [{"charges": "0/-1", "above_valence_band_eV": 0.35, "below_conduction_band_eV": 1.84}], "formation_energy_with_fermi_level_at_valence_band_top_eV": {"+2": 3.55, "+1": 3.22, "0": 2.99, "-1": 3.34}, "formation_energy_with_fermi_level_in_mid_gap_eV": 2.24, "growth_for_these_energies": {"favours_the_defect": "most", "chemical_potentials_from_elements_at_0_K_eV": {"N": -1.03, "S": -0.55}, "in_equilibrium_with": ["the phases into which the crystal would decompose, in its place", "elemental Ag", "N₂ gas at 1000 K and 1 bar", "solid SnS from the Materials Project", "solid SnGeS₃ from the Materials Project", "solid Ag₂GeS₃ from our own calculations"]}, "unpaired_electrons": {"0": 1, "-1": 0}, "capture_of_a_carrier": {"charge_before": 0, "captures": "electron", "zero_phonon_line_eV": 1.84, "relaxation_energy_eV": 0.36, "mean_phonon_energy_meV": 34, "huang_rhys_factor": 10.6, "classical_barrier_to_nonradiative_capture_eV": 1.53, "emission_peak_if_radiative_eV": 1.48, "emission_width_at_300_K_eV": 0.34}}, "ground_state": {"method": "r²SCAN", "program": "our DFT code", "energy_above_hull_meV_per_atom": 11, "magnetic_order": "none"}, "notes_on_the_results": {"notes": ["Charges from +3 to −1 were calculated, in a supercell of 64 atoms whose images lie 12.5 Å apart. There, at one mean-value k-point, away from Γ, VASP relaxed 18 defect structures with PBEsol, and then, with r²SCAN, the best at each charge that the defect held. A relaxation stops, often at its first step in the second functional, once it is predicted to gain under 4 meV more in the first or 8 meV in the second, and that gain is counted. One that runs out of steps may have up to 50 meV left. The size correction (after Kumagai and Oba) uses a static permittivity of 10 to 25 by axis. Of three sites it is on the one that is lowest at a charge of −1, by 0.11 and 0.13 eV in PBEsol. Its other charges were started only there, and on another site its levels may differ.", "Aligned by the mean electrostatic potential, HSE06's valence-band top lies 0.27 eV below r²SCAN's, and its conduction-band bottom 0.15 eV above r²SCAN's, whose gap is 1.77 eV with the supercell's settings. These values leave out spin–orbit coupling, which narrows the ground state's gap by 0.02 eV. Unless it is said below, a deep level stays put while those edges move, so its depth changes by that edge's shift.", "No positive state was found to be stable in the gap (though the crossing (+1/0) lies only 0.23 eV inside the valence band).", "At a charge of −1, it has 1 Ge at 1.83 Å, 1 Sn at 2.12 Å and 2 Ag at 2.23 Å, where S had 1 Ge at 2.25 Å, 2 Ag at 2.59 Å and 1 Sn at 2.66 Å, and lies 0.3 Å off the site. At a charge of 0, with one unpaired electron and 54% of the atoms' spin on one Sn and two S, it has 1 Ge at 1.85 Å, 1 Sn at 2.07 Å and 2 Ag at 2.24 Å, where S had 1 Ge at 2.25 Å, 2 Ag at 2.59 Å and 1 Sn at 2.66 Å, and lies 0.3 Å off the site.", "At a charge of +1 it or the atoms near it can rearrange, but the best such structure that was found misses being stable by 0.23 eV where it comes nearest: it has 1 S at 1.84 Å, 1 Ge at 1.89 Å, 1 Sn at 2.22 Å and 1 Ag at 2.34 Å, where S had 1 Ge at 2.25 Å, 2 Ag at 2.59 Å and 1 Sn at 2.66 Å (of which 1 Ag is now 4.36 Å away), and lies 1.2 Å off the site, and one S atom has moved 0.8 Å towards the defect's site.", "These energies put the crystal 11 meV per atom above its competing phases of other formulas, which is within the functional's error, so it is taken as level with them, which narrows the chemical potentials' range or fixes them.", "At a charge of 0 the defect can capture an electron from the conduction-band bottom, which frees 1.84 eV. The atoms then move, by 4.0 amu^½ Å in mass-weighted distance, and give 0.36 eV to phonons, so the emission peaks at 1.48 eV. Of that relaxation, 0.07 eV is the correction for the cell's size, mostly for the ions' polarisation beyond it. The motion and its forces are only those within the cell. By the forces that set off that motion, the phonons' mean energy is 34 meV, and so the Huang–Rhys factor is 11. That makes the band 0.26 eV wide at half its height in the cold, and 0.34 eV at 300 K. The two states' parabolas cross 1.5 eV up, which is the classical barrier to capture without light. Any error in HSE06's gap passes into these energies. Stiff modes rule the phonons' mean energy, so the Huang–Rhys factor is a lower bound. In our tests in GaN, this method's emission peaks were 0.15 to 0.9 eV too low.", "With the Fermi level at the valence-band top, the formation energy is 4.09 eV at a charge of +3. By these runs that charge is never stable, and in a larger cell the defect may not keep it.", "At a charge of +2, where it isn't stable, the last carriers may be the band's own, which only so small a cell holds near the defect. Only the nearest neighbours are listed, so longer bonds may be left out."]}, "run_times": {"this_property": ["Our DFT code, r²SCAN single point (16 atoms, 24 k-points): 12 s on 4 vCPUs (AMD EPYC).", "Our DFT code, HSE06 single point with band energies (16 atoms, 24 k-points, bands at 9 k-points): 3.4 min on 16 vCPUs (AMD EPYC).", "Our DFT code, r²SCAN single point with band energies (16 atoms, 64 k-points, bands at 4 k-points): 21 s on 4 vCPUs (Intel Xeon).", "Our DFT code, r²SCAN DFPT Γ-point phonons, permittivity and Born charges with their ground state (16 atoms, 36 k-points, 567-point k-mesh for the density and further k-points of its own for the field's response): 5.6 min on 16 vCPUs (AMD EPYC).", "pydefect, finite-size charge corrections, 21 runs: 2 to 3 s each on 4 vCPUs (AMD EPYC), summing to 45 s.", "Its runs, timed or not, include those on the perfect crystal, and any on an element, but not those behind its hull of competing phases."]}}